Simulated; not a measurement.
{"formula": "Ta3PtN", "space_group": "Cmcm", "property": "electric field gradients and quadrupole couplings", "method": {"name": "r²SCAN", "program": "dft", "known_error": "In our tests on 74 crystals, 83 quadrupole couplings of various elements lay typically 10% from the measured ones, and within 25% four times in five, though small ones can be far off."}, "notes": ["The gradients are for atoms at rest. Vzz is the tensor's principal value of largest size. A coupling is the size of eQVzz/h, for the isotope's tabulated quadrupole moment Q (Stone, IAEA, INDC(NDS)-0833, 2021). A site's number counts its element's sites in the structure's order.", "Spin–orbit coupling is left out, which can move the gradients at and beside Ta and Pt. In our tests it moved some heavy elements' by next to nothing, and Bi's in Bi₂Se₃ by over half."], "caution": "Some of these results are doubtful; see the notes after them.", "values": {"sites": {"Ta1": {"Vzz_1e21_V_per_m2": -8.55, "asymmetry": 0.97, "isotope": "181Ta", "quadrupole_coupling_size_MHz": 656, "highest_NQR_line_MHz": 126}, "Ta2": {"Vzz_1e21_V_per_m2": 7.41, "asymmetry": 0.03, "isotope": "181Ta", "quadrupole_coupling_size_MHz": 568, "highest_NQR_line_MHz": 122}, "Pt": {"Vzz_1e21_V_per_m2": null}, "N": {"Vzz_1e21_V_per_m2": -0.59, "asymmetry": 0.28, "Vzz_axis": "at 62° to its shortest bond (to Ta)", "isotope": "14N", "quadrupole_coupling_size_MHz": 0.293, "highest_NQR_line_MHz": 0.241}}}, "structure": {"cell": {"a": 3.148, "b": 10.832, "c": 8.624}, "sites": [["Ta", "4c", 0, 0.0349, 0.25], ["Ta", "8f", 0, 0.3693, 0.0407], ["Pt", "4c", 0, 0.7492, 0.25], ["N", "4a", 0, 0, 0]], "relaxed_in": "r²SCAN", "starting_structure": "a calculated one from the Alexandria database"}, "ground_state": {"method": "r²SCAN", "program": "dft", "energy_above_hull_meV_per_atom": 57, "magnetic_order": "none"}, "notes_on_the_results": {"notes": ["In 10²¹ V/m², Vzz comes out as +29.3 (asymmetry 0.49) at Pt. That isn't given as a value, since it's what is left of large parts that cancel, on which our codes have disagreed.", "By Löwdin's projections, N's p orbital along the axis of Vzz holds 1.41 electrons, and the two across it 1.38 each on average. These counts move charge from anions to cations, so they compare only between sites with like neighbours, and to about 0.03 electron. In our tests an imbalance of under 0.2 electron followed the gradient poorly.", "At Ta1 and Ta2, a coarser mesh of k-points may change the gradient by up to a quarter, or by 0.04 × 10²¹ V/m² where it is small.", "Where the asymmetry is near 1, Vzz's sign and axis say little."]}, "run_times": {"this_property": ["r²SCAN single point with electric field gradients, 2 runs (10 atoms): 13 s (1,280 k-points) and 20 s (2,880 k-points) on 16 vCPUs (AMD EPYC).", "r²SCAN single point (10 atoms, 648 k-points): 32 s on 4 vCPUs (AMD EPYC).", "Together these used 11 vCPU-minutes."]}}